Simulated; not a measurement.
{"formula": "Au2BiP2", "space_group": "C2/m", "property": "relaxed structure and formation energy", "method": {"name": "r²SCAN", "program": "dft", "known_error": "On compounds other than oxides and halides in our tests, it missed measured formation enthalpies by 0.06 eV per atom and volumes by 1.6% on average. Its competing phases and elements may have used any of our builds. Put on one zero, their energies agreed within 0.13 meV per atom in nine of ten, but about one magnetic run in fifty ended in another state."}, "notes": ["A learned potential took the relaxation's first steps, and DFT finished it. No distortion of lower symmetry was looked for, except any that an order of spins or orbitals brings, so the crystal may be unstable against one.", "The hull is built from a list of measured and predicted phases of these elements, in the same method. Most of those were relaxed by a learned potential and then loosely by DFT, which in a few left the potential's cell as it was.", "In our tests the cohesive energies of 22 transition metals missed by 0.4 eV per atom on average, and a compound carries its elements' errors in proportion.", "Without spin–orbit coupling, which lowers free atoms of Tl, Pb, Bi and Po, the cohesive energy is too high.", "A label such as Au1 counts that element's sites, in the structure's order.", "The formation energy is relative to fcc Au, rhombohedral Bi and black P (measured enthalpies usually start from red P or else from white P, which lies higher).", "Without spin–orbit coupling, the gap in r²SCAN of a compound of Pb, Bi or Po can be far wider than the real one, as it is in PbTe and Bi₂Te₃."], "caution": "Some of these results are doubtful; see the notes after them.", "values": {"formation_energy_eV_per_atom": -0.111, "energy_above_hull_meV_per_atom": 21, "cohesive_energy_eV_per_atom": 3.29, "band_gap_eV": 0.05, "gap_is_direct": false, "least_direct_gap_eV": 0.34, "density_g_per_cm3": 9.89, "volume_Å3_per_atom": 22.33, "magnetic_order": "none", "formation_energy_with_spin_orbit_eV_per_atom": -0.086, "band_gap_with_spin_orbit_eV": 0.0, "states_at_fermi_level_with_spin_orbit_per_eV_per_atom": null, "dimensions_of_bonding": 3, "is_polar": false, "nearest_neighbours_Å": {"P–P": 2.21, "Au–P": 2.36, "Bi–P": 2.72}, "neighbours": {"Au1": "2 P at 2.36 Å (180° apart) and 2 Au at 2.97 Å", "Au2": "2 P at 2.39 Å (179° apart), 2 Au at 2.97 Å and 2 Bi at 3.18 Å", "Bi": "2 P at 2.72 Å, 2 Bi at 2.99 and 3.18 Å and 2 Au at 3.18 Å", "P": "1 P at 2.21 Å, 2 Au at 2.36 and 2.39 Å and 1 Bi at 2.72 Å"}, "lowest_mixture_of_other_formulas": [{"formula": "AuP", "space_group": "Imma", "share_of_atoms": 0.8, "formation_energy_eV_per_atom": -0.157, "structure_is_from": "Alexandria"}, {"formula": "Bi", "share_of_atoms": 0.2}], "energy_above_that_mixture_meV_per_atom": 15}, "structure": {"cell": {"a": 6.16, "b": 15.53, "c": 5.036, "beta": 112}, "sites": [["Au", "4e", 0.25, 0.25, 0], ["Au", "4h", 0, 0.1387, 0.5], ["Bi", "4i", 0.2525, 0, 0.9827], ["P", "8j", 0.1807, 0.3623, 0.6617]], "relaxed_in": "r²SCAN", "before_relaxation": {"source": "a calculated one, made by putting other elements into a structure from the Materials Project or the Crystallography Open Database and relaxing it with the learned potential PET-OMat", "space_group": "C2/m", "cell": {"a": 6.19, "b": 15.679, "c": 5.125, "beta": 113.15}, "sites": [["Au", "4e", 0.25, 0.25, 0], ["Au", "4h", 0, 0.1375, 0.5], ["Bi", "4i", 0.252, 0, 0.9875], ["P", "8j", 0.1841, 0.3616, 0.663]]}}, "notes_on_the_results": {"notes": ["The values with spin–orbit coupling rest on a further run, with no atom moved. All the others leave it out. In our tests on four compounds of Pb, formation energies lay 0.12 eV per atom below measured enthalpies on average without the coupling, and 0.03 below with it. Its states at the Fermi level have no value with spin–orbit coupling, since the mesh of k-points doesn't resolve so few.", "With a gap as narrow as this crystal's, r²SCAN can put the wrong valley lowest, as it does in Ge.", "The crystal lies 21 meV per atom above another structure of this formula, one built by analogy with a form of Au₂PbP₂, in space group Cmcm. That structure has a formation energy of −0.132 eV per atom and 21.1 Å³ per atom, and is listed with 10 atoms in its primitive cell. On its own mesh of k-points, that structure's gap is zero in r²SCAN.", "No lower state came from starting with parallel spins.", "The band gap is indirect, from a point near k = (0.09, 1, 0.28) to a point near k = (0, 0.33, 0.5). The least direct gap lies at a point near k = (0.3, 0, −0.29). Here k is in the reciprocal axes of the conventional cell.", "With spin–orbit coupling any gap is at most 0.03 eV."]}, "run_times": {"relaxation_and_ground_state": ["r²SCAN single point, 4 runs (10 atoms): from 9 s (48 k-points) to 22 s (192 k-points) on 4 vCPUs (AMD EPYC), summing to 61 s.", "r²SCAN single point, 3 runs (10 atoms): from 8 s (168 k-points, spin-polarised, light settings) to 11 s (384 k-points) on 16 vCPUs (AMD EPYC), summing to 29 s.", "r²SCAN relaxation, 2 runs (10 atoms): 8 s (90 k-points, 6 steps) and 13 s (384 k-points, 7 steps) on 16 vCPUs (AMD EPYC).", "r²SCAN single point with band energies, 2 runs (10 atoms, 96 k-points): 9 s (bands at 83 k-points) and 12 s (bands at 192 k-points) on 16 vCPUs (AMD EPYC).", "r²SCAN single point with band energies, 3 runs (10 atoms, 96 k-points): from 16 s (bands at 27 k-points) to 23 s (bands at 54 k-points) on 4 vCPUs (AMD EPYC), summing to 58 s.", "r²SCAN+SOC single point with band energies (10 atoms, 48 k-points, bands at 14 k-points): 8 s on 16 vCPUs (AMD EPYC).", "r²SCAN+SOC single point with density of states (10 atoms, 90 k-points, 720-point k-mesh for the density of states): 2.4 min on 16 vCPUs (AMD EPYC).", "Together these used 68 vCPU-minutes."]}}